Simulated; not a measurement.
{"formula": "AgCoIrF6", "space_group": "P-31c", "property": "lattice thermal conductivity", "of": {"temperature_K": 300}, "method": {"name": "the phonons' Boltzmann equation with three-phonon, four-phonon and isotope scattering but none by spins, and wave-like tunnelling between branches, on forces from r²SCAN+U", "program": "The DFT code, phono3py 4.13 and FourPhonon 1.3, with our own scripts for the force constants", "known_error": "In our test of r²SCAN near 300 K on 44 crystals that are bonded in three dimensions, it lay typically 13% above single crystals' measured values and 50% above polycrystals', and one in ten was off by a factor of 2. None of those was a metal or a magnet, or held hydrogen."}, "notes": ["Co and Ir are ordered here on sites with like surroundings, over which a real sample may mix them at random. The conductivity is the ordered model's. Scattering by disorder is left out, so the disordered alloy's may be several times lower, above all where it mixes unlike masses.", "The conductivity is a mean over directions, for the perfect lattice as it is at 0 K, whether or not that survives to this temperature.", "The force constants were fitted to the forces in 78 randomly displaced supercells, with Born charges found by perturbation theory with PBEsol+U, on the crystal as relaxed in that, with a U of 3.32 eV on Co.", "The forces are those of the antiferromagnetic state that was calculated, at 0 K. Heat that the spins carry is left out, and so is their scattering of phonons. That scattering would lower the lattice's part, above all where the spins are disordered. In our test at 300 K, MnF₂, MnO and MnTe, and NiO and Fe₂O₃ with a U, came out at 0.7 to 1.4 times their measured conductivities, but Cr₂O₃ at 3.4 times.", "The strongest bonds set the cubic forces' share, which says little of a loosely held atom.", "The carriers' medians are weighted by the heat that each mode carries, and that of the free path needn't be the product of the other two. These medians follow whichever modes still carry the heat, so more scattering can raise them.", "The carriers' speed along a direction is only its part that way, and the figures that name no direction are of the mean.", "Branches are counted from the lowest at each wavevector.", "The phonons' mesh has 405 wavevectors, and a listed mode's share of the heat is that of all its equivalent wavevectors together. The modes nearest Γ also stand for the longer waves that the mesh misses, so their shares, and those of the lowest frequencies, depend on the mesh.", "Tunnelling between branches is in the conductivity, and is left out of the shares of the heat and of the medians.", "The heat capacity and the diffusivity too are the vibrations' alone.", "Wavevectors q are in the reciprocal axes of the conventional cell.", "The values leave out spin–orbit coupling.", "The remaining notes are on the crystal's structure and ground state.", "In our tests on five chlorides and bromides, the gap in r²SCAN with a U was up to 1.5 eV too narrow. We have tested no fluoride, whose gap may be several eV too narrow.", "With spin–orbit coupling a gap in r²SCAN+U is usually too narrow, so it needn't be nearer the real one than the gap without.", "r²SCAN+U can choose the wrong magnetic order, or give one to a crystal that really has none."], "caution": "Some of these results are doubtful; see the notes after them.", "structure": {"cell": {"a": 5.429, "c": 10.118}, "sites": [["Ag", "2b", 0, 0, 0], ["Co", "2c", "1/3", "2/3", 0.25], ["Ir", "2d", "2/3", "1/3", 0.25], ["F", "12i", 0.005, 0.3572, 0.6478]], "relaxed_in": "r²SCAN+U (U = 2.3 eV on Co)", "starting_structure": "a calculated one from the Alexandria database"}, "values": {"conductivity_W_per_m_K": 1.7, "conductivity_by_axis_W_per_m_K": {"a": 2.0, "b": 2.0, "c": 0.93}, "isotopically_pure_conductivity_W_per_m_K": 1.7, "conductivity_in_100_nm_grains_W_per_m_K": 1.5, "conductivity_by_axis_within_one_100_nm_grain_W_per_m_K": {"a": 1.8, "b": 1.8, "c": 0.79}, "frequency_below_which_heat_is_carried_in_100_nm_grains_cm-1": {"50%": 45, "90%": 152}, "percent_of_heat_by_the_lowest_three_branches_in_100_nm_grains": 51, "lattice_thermal_diffusivity_mm2_per_s": 0.68, "isochoric_heat_capacity_MJ_per_m3_K": 2.46, "heat_carriers": {"median_free_path_nm": 8.7, "median_speed_km_per_s": 1.6, "median_lifetime_ps": 5.1, "percent_of_heat_capacity_that_carries_half_the_heat": 1.9}, "heat_carriers_along_the_best_direction": {"median_speed_km_per_s": 1.3, "median_lifetime_ps": 4.8, "percent_of_heat_capacity_that_carries_half_the_heat": 1.1}, "heat_carriers_along_the_worst_direction": {"median_speed_km_per_s": 1.1, "median_lifetime_ps": 7.1, "percent_of_heat_capacity_that_carries_half_the_heat": 0.56}, "frequency_below_which_heat_is_carried_cm-1": {"50%": 40, "90%": 136}, "percent_of_heat_by_frequency_cm-1": {"0 to 20": 14, "20 to 40": 35, "40 to 60": 23, "60 to 80": 9, "80 to 100": 4, "100 to 120": 3, "120 to 140": 1, "140 to 160": 2, "160 to 180": 2, "180 to 200": 2, "over 200": 4}, "percent_of_heat_by_branch": {"1": 14, "2": 18, "3": 25, "4": 9, "5": 7, "6": 8, "7 to 54": 20}, "modes_that_carry_the_most_heat": [{"branch": 3, "at": "q = (1/9, 0, 0)", "equivalent_wavevectors": 6, "frequency_cm-1": 32, "speed_km_per_s": 3.9, "lifetime_ps": 17, "percent_of_heat": 8.3}, {"branch": 3, "at": "q = (1/9, 0, 1/5)", "equivalent_wavevectors": 12, "frequency_cm-1": 37, "speed_km_per_s": 3.4, "lifetime_ps": 7.7, "percent_of_heat": 4.9}, {"branch": 2, "at": "q = (1/9, 0, 1/5)", "equivalent_wavevectors": 12, "frequency_cm-1": 18, "speed_km_per_s": 1.7, "lifetime_ps": 22, "percent_of_heat": 3.5}, {"branch": 1, "at": "q = (1/9, 0, 1/5)", "equivalent_wavevectors": 12, "frequency_cm-1": 14, "speed_km_per_s": 1.3, "lifetime_ps": 30, "percent_of_heat": 2.9}, {"branch": 2, "at": "q = (1/9, 0, 0)", "equivalent_wavevectors": 6, "frequency_cm-1": 15, "speed_km_per_s": 1.9, "lifetime_ps": 21, "percent_of_heat": 2.5}, {"branch": 3, "at": "q = (0, 0, 1/5)", "equivalent_wavevectors": 2, "frequency_cm-1": 18, "speed_km_per_s": 2.6, "lifetime_ps": 33, "percent_of_heat": 2.1}, {"branch": 2, "at": "q = (1/9, 1/9, 0)", "equivalent_wavevectors": 6, "frequency_cm-1": 24, "speed_km_per_s": 1.8, "lifetime_ps": 25, "percent_of_heat": 2.0}, {"branch": 1, "at": "q = (1/9, 0, 0)", "equivalent_wavevectors": 6, "frequency_cm-1": 11, "speed_km_per_s": 1.3, "lifetime_ps": 31, "percent_of_heat": 1.8}], "heat_capacity_weighted_anharmonic_linewidth_percent_of_frequency": 3.5, "cubic_forces_at_classical_thermal_displacements_percent_of_harmonic": 20, "four_phonon_percent_of_heat_carrying_phonons_scattering": 14, "tunnelling_percent_of_conductivity": 18}, "ground_state": {"method": "r²SCAN+U", "program": "dft", "energy_above_hull_meV_per_atom": 53, "magnetic_order": "antiferromagnetic", "kind_of_order_is_decided_in_this_method": false}, "notes_on_the_results": {"notes": ["The conductivity would be 14% higher without four-phonon scattering, and unchanged in the relaxation-time approximation.", "Our own correction for the longest sound waves, which phono3py's mesh samples poorly, gives 10% of the conductivity.", "The grains' walls are taken to scatter every phonon. The conductivity in grains includes 0.29 W/(m K) of tunnelling, which was calculated again with the walls' scattering added to the modes' widths. The values by axis within one grain include tunnelling.", "Tunnelling isn't calculated again for the mean values without four-phonon scattering and with one isotope of each element, but is held at 0.29 W/(m K).", "By the fitted force constants, the lowest optical mode at Γ is 42 cm⁻¹, moving the atoms mostly perpendicular to c, with 54% of its kinetic energy on Ir, 31% on F and 15% on Co; and the lowest mode of the waves that double the cell, at A, is 27 cm⁻¹, moving the atoms mostly perpendicular to c, with 44% of its kinetic energy on Ir, 25% on F, 18% on Ag and 13% on Co. Under 40 cm⁻¹ the fit can be off by tens of cm⁻¹, and can hide a weak instability. A mode can be low because its atoms are heavy, so these shares needn't show which atom is held most loosely.", "A separate calculation of its harmonic spectrum, by frozen waves, found no imaginary mode at its own wavevectors.", "The remaining notes are on the crystal's structure and ground state.", "The magnetic order is undecided, since the lowest states are too close to rank with confidence.", "The gap depends on the order: in r²SCAN+U and on the same k-points, another state, with a net moment of 3.0 μB per formula unit, has a gap that is 0.07 eV narrower."]}, "run_times": {"this_property": ["Drawing of randomly displaced supercells: 2 s on 4 vCPUs (AMD EPYC).", "r²SCAN+U single point, 82 runs (spin-polarised): from 22 s (54 atoms, 6 k-points) to 3.9 min (72 atoms, 2×2×2 k-mesh) on 16 vCPUs, summing to 91 min.", "PBEsol+U single point, 5 runs (18 atoms, spin-polarised): from 8 s (32 k-points, light settings) to 41 s (196 k-points) on 4 vCPUs (Intel Xeon), summing to 90 s.", "PBEsol+U search for the lowest filling of the orbitals, 2 runs (18 atoms, 12 k-points, spin-polarised, light settings): 11 to 51 s each on 4 vCPUs (Intel Xeon).", "PBEsol+U relaxation (18 atoms, 48 k-points, spin-polarised, 5 steps): 27 s on 4 vCPUs (Intel Xeon).", "PBEsol+U single point with band energies (18 atoms, 196 k-points, bands at 35 k-points, spin-polarised): 17 s on 16 vCPUs (Intel Xeon).", "PBEsol+U single point with band energies (18 atoms, 196 k-points, bands at 3 k-points, spin-polarised): 29 s on 4 vCPUs (Intel Xeon).", "PBEsol+U DFPT permittivity and Born charges with their ground state (18 atoms, 75 k-points, 144-point k-mesh for the field's response in a reduced basis, spin-polarised): 9.6 min on 16 vCPUs (Intel Xeon).", "phono3py and FourPhonon, phonon Boltzmann transport with three-phonon scattering and randomly sampled four-phonon processes, after a fit of force constants to given forces (18 atoms, 405 three-phonon q-points): 3.5 min on 16 vCPUs (Intel Xeon).", "Together these used 28 vCPU-hours."]}}